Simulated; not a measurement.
{"molecule": "Mo(CO)5(SMe2)", "what": "How pentacarbonyl(dimethyl sulfide)molybdenum ionises, takes up an electron and breaks into ions, in the gas", "formula": "C7H6MoO5S", "ligands": {"CO": "carbonyl", "SMe2": "dimethyl sulfide"}, "about": "Each species is calculated as one molecule in vacuum, in its lowest form found. Molecules are chosen to fill series, and some have never been made.", "series": ["The ions of M(CO)5(SMe2), in the gas", "The ions of Mo(CO)5L (L neutral), in the gas", "Ions by the loss of CO from M(CO)5(SMe2), in the gas", "Ions by the loss of CO from Mo(CO)5L (L neutral), in the gas", "Ions by the loss of SMe2 from M(CO)5(SMe2), in the gas", "Ions by the loss of L from Mo(CO)5L (L neutral), in the gas"], "method": {"program": "PySCF 2.15.1, with density fitting. Our own code converges most of its orbitals, by direct minimisation, moves the atoms, and does some of its sums in a faster order.", "structures": "Relaxed in ωB97X-D3(BJ) and def2-TZVP (def2-SVP on C and H past 12 atoms), with core potentials beyond Kr, and with diffuse s and p functions for an anion. Differences of its forces gave the harmonic vibrations. Hirshfeld's charges and spins rest on spherical, spin-restricted Hartree–Fock atoms in their ground configurations, with fractional fillings.", "search": "A neutral's shapes, conformers and spins were searched with the learned potential OrbMol-v2, and then with DFT. Each ion was relaxed in its likely spins, first in def2-SVP, from the neutral's structure, from forms that the potential proposed and, with up to 8 atoms, from stretched and bent ones. It's the lowest form that any start reached, even if its bonds changed. Other isomers weren't searched for, and may lie lower. A second search for Mo(CO)5(SMe2)⁻ started with a neutral ligand pulled off. DFT then also relaxed Mo(CO)5(SMe2)⁻ and Mo(CO)4(SMe2)⁻ from the potential's forms with an S–C bond of the dimethyl sulfide broken. No neutral had such a start, so an affinity to one of those forms includes the energy of its change of bonds. Whatever its spin, such a further form is given only if, with the shared terms, it's over 0.05 eV below the first in ωB97M-V, and below it in another functional too.", "energies": "Differences of single points on those structures, with all electrons and scalar relativity (X2C), in x2c-TZVPPall with diffuse s, p and d functions (on H, x2c-TZVPall with a diffuse s). Each electronic state is the lowest found in ωB97X-D3(BJ), and the other methods start from it. Open shells are unrestricted, and so is a singlet where that was found to lower it. The main method is ωB97M-V, whose VV10 term is added after convergence, and B2GP-PLYP is a double hybrid. Each species has the spin that is lowest in ωB97M-V, unless all three other functionals put another lower. PBE0, and r²SCAN more so, tend to spread a hole or an extra electron too widely, which makes such ions too stable. An anion counts only if it holds its electron, in ωB97M-V and at its own structure, since the energy of one that doesn't depends on the basis.", "shared_terms": "Every method's value includes the same spin–orbit shift, from two-component X2C with Boettger's screening, in a split-valence basis, with 30% exact and 70% non-collinear Slater exchange, whose spin part is scaled where a transition metal's spin would otherwise change. In tests that scaling itself lowered a state by up to 0.14 eV (2% of an ionisation energy), and which states had it isn't recorded. The shift can also miss much of a degenerate level's lowering, which matters most in small radicals of heavy metals. Adiabatic values and thresholds are for 0 K, with the same unscaled zero-point energies. Vertical ones have none. An affinity is positive where the anion lies below the neutral.", "neutrals_whose_search_was_refined_in_PBE0-D3(BJ)_in_dft": ["Mo(CO)5(SMe2)", "Mo(CO)4(SMe2)", "CO", "Mo(CO)5", "Me2S"]}, "checks_against_measurements": ["On 24 measured vertical ionisation energies of transition metals' compounds (d⁰ and d¹⁰ halides and oxides, metallocenes and two carbonyls), ωB97M-V is off by a mean of 0.22 eV (2.3%), which passes the limit of 5% that was set beforehand, as do its trends. It had no case like this one, so this counts as unchecked.", "On 23 measured adiabatic ionisation energies of transition metals' compounds (small oxides, carbonyls, Cp compounds and three monofluorides), ωB97M-V is off by a mean of 0.22 eV (2.9%), which passes the limit of 5% that was set beforehand, as do its trends. It had no case like this one, so this counts as unchecked.", "On 36 measured adiabatic electron affinities of transition metals' compounds (mostly oxides and carbonyls, with only two halides), ωB97M-V is off by a mean of 0.20 eV (9.8%), which passes the limit of 12% that was set beforehand, as do its trends. It had no case like this one, so this counts as unchecked.", "On 14 measured vertical detachment energies (two thirds of them of metal halides' closed-shell anions), ωB97M-V is off by a mean of 0.13 eV (2.7%), but that is too few to judge. It gave no value for 1 more. Its mean signed error is -2.0%, and its largest is 0.22 eV. Its differences between related molecules are 17% off, and 5 of the 5 that are clearly not zero have the right sign. The other methods' mean errors are PBE0-D3(BJ) 11.1% on 14, r²SCAN-D4 15.0% on 14, B2GP-PLYP-D3(BJ) 5.4% on 14, CCSD(T) 1.2% on 14.", "On 16 measured thresholds of dissociative ionisation (of halomethanes, three hydrides and three carbonyls), ωB97M-V is off by a mean of 0.25 eV (2.1%), which passes the limit of 3% that was set beforehand, as do its trends. It had no case like this one, so this counts as unchecked.", "Vertical affinities and the other thresholds have no check of their own."], "check_of_the_search": "120 of these molecules, of up to 25 atoms, were drawn at random and calculated again from other starts, with twice the search. Of 63 main-group ones, 59 kept their ionisation energies and adiabatic affinity within 0.05 eV (about 0.5% of an ionisation energy), and in 1 a value changed by over 0.2 eV or only one search found the ion. Of 57 with a transition metal, 54 kept their ionisation energies and adiabatic affinity within 0.05 eV (about 0.5% of an ionisation energy), and in none a value changed by over 0.2 eV or only one search found the ion.", "check_in_a_second_code": "Psi4 1.11 repeated ωB97M-V's single points for 56 small molecules drawn at random, from its own first guess and with no search for the electronic state. Of 99 adiabatic ionisation energies and affinities, 88 agree within 0.02 eV (about 0.2% of an ionisation energy, or 1% of an affinity), and 9 differ by over 0.1 eV. In 8 of those Psi4's total energies are the higher, as they would be if it stopped in a higher state. The median difference is 0.3 meV. ", "doubts": ["Some of these results are doubtful; see the notes after them."], "ionisation": {"vertical_ionisation_energy": {"eV": {"ωB97M-V": 7.46, "PBE0-D3(BJ)": 7.73, "r²SCAN-D4": 7.81, "B2GP-PLYP-D3(BJ)": 7.85}, "agreement": "They agree on its sign, and span 0.39 eV (5% of ωB97M-V's).", "of_which_eV": {"spin–orbit": 0.0}}, "adiabatic_ionisation_energy": {"eV": {"ωB97M-V": 7.12, "PBE0-D3(BJ)": 7.47, "r²SCAN-D4": 7.6, "B2GP-PLYP-D3(BJ)": 7.63}, "agreement": "They agree on its sign, and span 0.51 eV (7% of ωB97M-V's).", "of_which_eV": {"zero-point": -0.03, "spin–orbit": 0.0}}, "the_ion's_relaxation_from_the_neutral's_structure_in_ωB97M-V_eV": -0.31, "the_orbital_that_is_emptied_in_ωB97M-V": {"percent_on": {"Mo 4d": 65, "O 2p": 17, "C 2p": 12}, "rms_radius_Å": 1.9, "without_that_electron_it_is_a": "doublet"}}, "attachment": {"vertical_electron_affinity": {"eV": {"ωB97M-V": 0.02, "PBE0-D3(BJ)": 0.32, "r²SCAN-D4": 0.43, "B2GP-PLYP-D3(BJ)": 0.09}, "agreement": "They leave its sign open, as one is within 0.05 eV of zero, and span 0.41 eV.", "of_which_eV": {"spin–orbit": 0.0}}, "adiabatic_electron_affinity": {"the_ion_is": "rearranged", "eV": {"ωB97M-V": 0.72, "PBE0-D3(BJ)": 0.89, "r²SCAN-D4": 1.09, "B2GP-PLYP-D3(BJ)": 0.61}, "agreement": "They agree on its sign, and span 0.48 eV (67% of ωB97M-V's).", "of_which_eV": {"zero-point": 0.06, "spin–orbit": 0.0}}, "anion's_vertical_detachment_energy": {"the_ion_is": "rearranged", "eV": {"ωB97M-V": 2.84, "PBE0-D3(BJ)": 2.87, "r²SCAN-D4": 2.79, "B2GP-PLYP-D3(BJ)": 2.76}, "agreement": "They agree on its sign, and span 0.11 eV (4% of ωB97M-V's).", "of_which_eV": {"spin–orbit": 0.0}}, "the_ion's_relaxation_from_the_neutral's_structure_in_ωB97M-V_eV": -0.63, "the_extra_electron's_orbital_in_the_relaxed_anion_in_ωB97M-V": {"percent_on": {"Mo 4d": 32, "C 2p": 21, "S 3p": 21, "O 2p": 16, "C 2s": 5}, "rms_radius_Å": 2.3, "without_that_electron_it_is_a": "singlet"}, "notes": ["Mo(CO)5(SMe2)⁻ has 1 stretched or broken C–S bond (3.78 Å) and 1 new C–C contact at a bonding distance (1.53 Å).", "A spectrum is unlikely to show the adiabatic value, since that form is so unlike the neutral, and a barrier may lie between them.", "In ωB97M-V a doublet form of Mo(CO)5(SMe2)⁻ with its dimethyl sulfide whole, in loosely held pieces, lies 0.05 eV higher at 0 K, and gives an affinity of 0.67 eV. In the search's def2-SVP, the lowest form with the neutral's bonds is a doublet 0.5 eV above the lowest of all, and may not be a minimum."]}, "breaking": {"a_threshold_is": "The least energy that an electron has to bring, for two parts at rest in their lowest forms. An ion can appear later than that, since no barrier or rate of breaking is calculated, and attachment happens only at the molecule's resonances, which aren't calculated either. A negative threshold means that the step gives out energy. To break a bond into neutrals or an ion pair, an electron usually has to excite the molecule first, which can take several eV more than the energy given. Only the breaks that are listed were calculated, and another, such as one within a ligand or the loss of H2 or HX, may need less.", "breaks": [{"parts": [{"species": "Mo(CO)4(SMe2)", "name": "tetracarbonyl(dimethyl sulfide)molybdenum", "spins": {"Mo(CO)4(SMe2)": "singlet", "Mo(CO)4(SMe2)⁺": "doublet", "Mo(CO)4(SMe2)⁻": "doublet"}, "in_ωB97M-V_eV": {"adiabatic ionisation energy": 7.0, "adiabatic electron affinity, to Mo(CO)4(SMe2)⁻ (rearranged)": 1.7}, "notes": ["Mo(CO)4(SMe2)⁻ has 1 stretched or broken C–S bond (3.55 Å) and 1 new Mo–C contact at a bonding distance (2.30 Å).", "In ωB97M-V a doublet form of Mo(CO)4(SMe2)⁻ with its dimethyl sulfide whole lies 0.58 eV higher at 0 K, and gives an affinity of 1.12 eV."]}, {"species": "CO", "name": "carbon monoxide", "spins": {"CO": "singlet", "CO⁺": "doublet"}, "in_ωB97M-V_eV": {"adiabatic ionisation energy": 14.21}, "notes": ["No form of CO⁻ was found that holds its electron and lies less than 1 eV above CO, in ωB97X-D3(BJ) and without zero-point energy."]}], "thresholds": [{"bond dissociation energy at 0 K": "Mo(CO)5(SMe2) → Mo(CO)4(SMe2) + CO", "eV": {"ωB97M-V": 1.47, "PBE0-D3(BJ)": 1.64, "r²SCAN-D4": 1.65, "B2GP-PLYP-D3(BJ)": 1.64}, "agreement": "They agree on its sign, and span 0.18 eV (12% of ωB97M-V's).", "of_which_eV": {"zero-point": -0.09, "spin–orbit": 0.0}}, {"dissociative ionisation": "e⁻ + Mo(CO)5(SMe2) → Mo(CO)4(SMe2)⁺ + CO + 2 e⁻", "eV": {"ωB97M-V": 8.46, "PBE0-D3(BJ)": 8.95, "r²SCAN-D4": 9.08, "B2GP-PLYP-D3(BJ)": 9.14}, "agreement": "They agree on its sign, and span 0.68 eV (8% of ωB97M-V's).", "of_which_eV": {"zero-point": -0.11, "spin–orbit": 0.0}, "dissociation_energy_of_Mo(CO)5(SMe2)⁺_into_these_in_ωB97M-V_eV": 1.34}, {"dissociative ionisation": "e⁻ + Mo(CO)5(SMe2) → Mo(CO)4(SMe2) + CO⁺ + 2 e⁻", "eV": {"ωB97M-V": 15.68, "PBE0-D3(BJ)": 15.61, "r²SCAN-D4": 15.48, "B2GP-PLYP-D3(BJ)": 15.66}, "agreement": "They agree on its sign, and span 0.20 eV (1% of ωB97M-V's).", "of_which_eV": {"zero-point": -0.08, "spin–orbit": 0.0}, "dissociation_energy_of_Mo(CO)5(SMe2)⁺_into_these_in_ωB97M-V_eV": 8.56}, {"dissociative attachment": "e⁻ + Mo(CO)5(SMe2) → Mo(CO)4(SMe2)⁻ (rearranged) + CO", "eV": {"ωB97M-V": -0.23, "PBE0-D3(BJ)": 0.02, "r²SCAN-D4": -0.14, "B2GP-PLYP-D3(BJ)": 0.04}, "agreement": "They leave its sign open, as one is within 0.05 eV of zero, and span 0.27 eV (117% of ωB97M-V's).", "of_which_eV": {"zero-point": -0.22, "spin–orbit": 0.0}, "dissociation_energy_of_Mo(CO)5(SMe2)⁻_into_these_in_ωB97M-V_eV": 0.49}, {"ion pair": "e⁻ + Mo(CO)5(SMe2) → Mo(CO)4(SMe2)⁻ (rearranged) + CO⁺ + e⁻", "eV": {"ωB97M-V": 13.98, "PBE0-D3(BJ)": 13.99, "r²SCAN-D4": 13.7, "B2GP-PLYP-D3(BJ)": 14.07}, "agreement": "They agree on its sign, and span 0.37 eV (3% of ωB97M-V's).", "of_which_eV": {"zero-point": -0.22, "spin–orbit": 0.0}}]}, {"parts": [{"species": "Mo(CO)5", "name": "pentacarbonylmolybdenum", "spins": {"Mo(CO)5": "singlet", "Mo(CO)5⁺": "doublet", "Mo(CO)5⁻": "doublet"}, "in_ωB97M-V_eV": {"adiabatic ionisation energy": 7.85, "adiabatic electron affinity": 1.77}}, {"species": "Me2S", "name": "dimethyl sulfide", "spins": {"Me2S": "singlet", "Me2S⁺": "doublet"}, "in_ωB97M-V_eV": {"adiabatic ionisation energy": 8.57}, "notes": ["No form of Me2S⁻ was found that holds its electron and lies less than 1 eV above Me2S, in ωB97X-D3(BJ) and without zero-point energy."]}], "thresholds": [{"bond dissociation energy at 0 K": "Mo(CO)5(SMe2) → Mo(CO)5 + Me2S", "eV": {"ωB97M-V": 1.33, "PBE0-D3(BJ)": 1.42, "r²SCAN-D4": 1.38, "B2GP-PLYP-D3(BJ)": 1.59}, "agreement": "They agree on its sign, and span 0.26 eV (20% of ωB97M-V's).", "of_which_eV": {"zero-point": -0.07, "spin–orbit": 0.0}}, {"dissociative ionisation": "e⁻ + Mo(CO)5(SMe2) → Mo(CO)5⁺ + Me2S + 2 e⁻", "eV": {"ωB97M-V": 9.18, "PBE0-D3(BJ)": 9.72, "r²SCAN-D4": 9.87, "B2GP-PLYP-D3(BJ)": 10.0}, "agreement": "They agree on its sign, and span 0.82 eV (9% of ωB97M-V's).", "of_which_eV": {"zero-point": -0.1, "spin–orbit": -0.01}, "dissociation_energy_of_Mo(CO)5(SMe2)⁺_into_these_in_ωB97M-V_eV": 2.06}, {"dissociative ionisation": "e⁻ + Mo(CO)5(SMe2) → Mo(CO)5 + Me2S⁺ + 2 e⁻", "eV": {"ωB97M-V": 9.89, "PBE0-D3(BJ)": 9.86, "r²SCAN-D4": 9.76, "B2GP-PLYP-D3(BJ)": 10.11}, "agreement": "They agree on its sign, and span 0.35 eV (4% of ωB97M-V's).", "of_which_eV": {"zero-point": -0.11, "spin–orbit": 0.0}, "dissociation_energy_of_Mo(CO)5(SMe2)⁺_into_these_in_ωB97M-V_eV": 2.77}, {"dissociative attachment": "e⁻ + Mo(CO)5(SMe2) → Mo(CO)5⁻ + Me2S", "eV": {"ωB97M-V": -0.44, "PBE0-D3(BJ)": -0.58, "r²SCAN-D4": -0.76, "B2GP-PLYP-D3(BJ)": -0.37}, "agreement": "They agree on its sign, and span 0.39 eV (89% of ωB97M-V's).", "of_which_eV": {"zero-point": -0.1, "spin–orbit": 0.0}, "dissociation_energy_of_Mo(CO)5(SMe2)⁻_into_these_in_ωB97M-V_eV": 0.27}, {"ion pair": "e⁻ + Mo(CO)5(SMe2) → Mo(CO)5⁻ + Me2S⁺ + e⁻", "eV": {"ωB97M-V": 8.12, "PBE0-D3(BJ)": 7.85, "r²SCAN-D4": 7.62, "B2GP-PLYP-D3(BJ)": 8.15}, "agreement": "They agree on its sign, and span 0.53 eV (7% of ωB97M-V's).", "of_which_eV": {"zero-point": -0.14, "spin–orbit": 0.0}}]}], "notes": ["In ωB97M-V the lowest dissociative ionisation here is e⁻ + Mo(CO)5(SMe2) → Mo(CO)4(SMe2)⁺ + CO + 2 e⁻, at 8.46 eV. It's the lowest in the other methods too.", "In ωB97M-V the lowest dissociative attachment here is e⁻ + Mo(CO)5(SMe2) → Mo(CO)5⁻ + Me2S, at -0.44 eV. It's the lowest in the other methods too."]}, "structures": [{"species": "Mo(CO)5(SMe2)", "spin": "singlet", "in_ωB97X-D3(BJ)": {"parts": [{"part": "Mo", "count": 1, "Hirshfeld_charge_e": 0.15}, {"part": "CO", "count": 3, "distances_Å": {"Mo–C": 2.041}, "Hirshfeld_charge_e": -0.07}, {"part": "CO", "count": 1, "distances_Å": {"Mo–C": 2.058}, "Hirshfeld_charge_e": -0.05}, {"part": "CO", "count": 1, "distances_Å": {"Mo–C": 1.992}, "Hirshfeld_charge_e": -0.12}, {"part": "SMe2", "count": 1, "distances_Å": {"Mo–S": 2.528}, "Hirshfeld_charge_e": 0.21}], "angles_degrees": {"C–Mo–C": [89, 90, 178, 180], "C–Mo–S": [89, 90, 91, 179]}, "zero_point_energy_eV": 3.276, "atoms_Å": "Mo 0.000 0.000 0.000; C 0.228 -1.197 -1.637; O 0.357 -1.870 -2.555; C -0.244 1.205 1.651; O -0.353 1.875 2.569; C 1.978 0.131 0.198; O 3.119 0.202 0.307; C 0.024 -1.652 1.210; O 0.064 -2.575 1.884; C 0.048 1.657 -1.202; O 0.101 2.583 -1.871; C -2.947 0.318 -1.907; S -2.513 -0.146 -0.228; C -2.968 -1.882 -0.284; H -2.713 1.384 -2.025; H -4.024 0.164 -2.070; H -2.363 -0.264 -2.634; H -4.043 -1.979 -0.490; H -2.749 -2.311 0.703; H -2.382 -2.412 -1.048"}}, {"species": "Mo(CO)5(SMe2)⁺", "spin": "doublet", "⟨S²⟩_in_ωB97M-V": 0.75, "starts_relaxed": {"by the learned potential": 28, "by DFT": 3}, "in_ωB97X-D3(BJ)": {"parts": [{"part": "Mo", "count": 1, "Hirshfeld_charge_e": 0.27, "Hirshfeld_spin": 0.66}, {"part": "CO", "count": 2, "distances_Å": {"Mo–C": 2.082}, "Hirshfeld_charge_e": 0.05, "Hirshfeld_spin": 0.02}, {"part": "CO", "count": 1, "distances_Å": {"Mo–C": 2.091}, "Hirshfeld_charge_e": 0.09, "Hirshfeld_spin": 0.11}, {"part": "CO", "count": 1, "distances_Å": {"Mo–C": 2.102}, "Hirshfeld_charge_e": 0.08, "Hirshfeld_spin": 0.06}, {"part": "CO", "count": 1, "distances_Å": {"Mo–C": 2.12}, "Hirshfeld_charge_e": 0.1, "Hirshfeld_spin": 0.06}, {"part": "SMe2", "count": 1, "distances_Å": {"Mo–S": 2.467}, "Hirshfeld_charge_e": 0.37, "Hirshfeld_spin": 0.08}], "angles_degrees": {"C–Mo–C": [86, 89, 90, 91, 94, 179], "C–Mo–S": [89, 90, 180]}, "zero_point_energy_eV": 3.248, "atoms_Å": "Mo 0.000 0.000 0.000; C -0.891 1.186 -1.460; O -1.365 1.820 -2.271; C 1.517 1.416 0.256; O 2.340 2.179 0.392; C 1.091 -0.856 -1.580; O 1.657 -1.319 -2.442; C -1.086 0.881 1.594; O -1.643 1.351 2.456; C 0.875 -1.195 1.455; O 1.344 -1.843 2.257; C -1.485 -3.230 0.506; S -1.790 -1.667 -0.321; C -1.955 -2.188 -2.031; H -2.337 -3.899 0.318; H -1.421 -3.028 1.583; H -0.553 -3.689 0.150; H -2.139 -1.290 -2.635; H -1.046 -2.697 -2.378; H -2.820 -2.859 -2.114"}}, {"species": "Mo(CO)5(SMe2)⁻", "spin": "doublet", "⟨S²⟩_in_ωB97M-V": 0.76, "spins_relaxed": ["doublet", "quartet"], "starts_relaxed": {"by the learned potential": 24, "by DFT": 9}, "in_ωB97X-D3(BJ)": {"parts": [{"part": "Mo", "count": 1, "Hirshfeld_charge_e": 0.22, "Hirshfeld_spin": 0.34}, {"part": "CO", "count": 1, "distances_Å": {"Mo–C": 2.014}, "Hirshfeld_charge_e": -0.2, "Hirshfeld_spin": 0.23}, {"part": "CO", "count": 1, "distances_Å": {"Mo–C": 1.993}, "Hirshfeld_charge_e": -0.16, "Hirshfeld_spin": 0.04}, {"part": "CO", "count": 1, "distances_Å": {"Mo–C": 2.025}, "Hirshfeld_charge_e": -0.14, "Hirshfeld_spin": 0.02}, {"part": "CO", "count": 1, "distances_Å": {"Mo–C": 2.051}, "Hirshfeld_charge_e": -0.09, "Hirshfeld_spin": 0.01}, {"part": "CO", "count": 1, "distances_Å": {"Mo–C": 2.272}, "Hirshfeld_charge_e": -0.3, "Hirshfeld_spin": 0.14}, {"part": "SMe2", "count": 1, "distances_Å": {"Mo–S": 2.429}, "Hirshfeld_charge_e": -0.33, "Hirshfeld_spin": 0.23}], "angles_degrees": {"C–Mo–C": [76, 85, 88, 90, 91, 92, 96, 162, 178], "C–Mo–S": [83, 86, 92, 114, 158]}, "zero_point_energy_eV": 3.211, "atoms_Å": "Mo 0.000 0.000 0.000; C -0.363 -1.075 1.664; O -0.687 -1.698 2.586; C -1.836 -0.480 -0.608; O -2.887 -0.742 -1.015; C 0.732 -1.646 -0.925; O 1.130 -2.603 -1.428; C -0.663 1.687 0.960; O -1.056 2.608 1.517; C -0.293 1.215 -1.897; O -0.664 2.379 -1.923; C 0.089 0.544 -3.215; S 2.265 0.868 -0.136; C 2.212 2.646 0.201; H 1.149 0.248 -3.156; H -0.069 1.223 -4.071; H -0.502 -0.377 -3.345; H 3.195 3.091 -0.020; H 1.967 2.845 1.255; H 1.453 3.130 -0.433"}}], "notes_on_the_results": {"doubts": ["ωB97M-V lies 0.54 eV outside the other functionals' range for e⁻ + Mo(CO)5(SMe2) → Mo(CO)5⁺ + Me2S + 2 e⁻ (and over 0.3 eV for the adiabatic ionisation energy and 1 more threshold), so the main value is unsure. In smaller compounds of transition metals where it did so, CCSD(T) usually lay towards the others."]}, "run_times": ["ωB97X-D3(BJ) relaxations of a neutral species, with its vibrations, and its single points in four functionals and with spin–orbit coupling, and its ions at that structure, its Hartree–Fock orbitals and its dipole in small fields, in PySCF, 2 runs (18 to 20 atoms): 1,721 to 2,929 s each on 16 vCPUs (AMD EPYC).", "search over the ions' shapes, conformers and spins, with the learned potential OrbMol-v2, 4 runs (9 to 20 atoms): 38 to 149 s each on 4 vCPUs (AMD EPYC).", "ωB97X-D3(BJ) relaxations of a cation, with its vibrations, and its single points in four functionals and with spin–orbit coupling, in PySCF, 2 runs (18 to 20 atoms): 2,374 to 2,589 s each on 16 vCPUs (AMD EPYC).", "ωB97X-D3(BJ) relaxations of an anion, with its vibrations, and its single points in four functionals and with spin–orbit coupling, in PySCF, 3 runs (18 to 20 atoms): 1,886 to 4,188 s each on 16 vCPUs (AMD EPYC, Intel Xeon).", "ωB97X-D3(BJ) relaxations of an anion, with its vibrations, and its single points in four functionals and with spin–orbit coupling, in PySCF (20 atoms): 3,493 s on 32 vCPUs (AMD EPYC).", "ωB97X-D3(BJ) relaxations of an anion, with its vibrations, and its single points in four functionals and with spin–orbit coupling, in PySCF, 3 runs (11 to 18 atoms): 3,669 to 5,118 s each on 8 vCPUs (Intel Xeon).", "ωB97X-D3(BJ) relaxations of a neutral species, with its vibrations, and its single points in four functionals and with spin–orbit coupling, and its ions at that structure, its Hartree–Fock orbitals and its dipole in small fields, in PySCF, 2 runs (2 to 9 atoms): 21 to 157 s each on 4 vCPUs (AMD EPYC).", "ωB97X-D3(BJ) relaxations of a cation, with its vibrations, and its single points in four functionals and with spin–orbit coupling, in PySCF, 2 runs (2 to 9 atoms): 26 to 149 s each on 4 vCPUs (AMD EPYC).", "ωB97X-D3(BJ) relaxations of an anion, in PySCF, 2 runs (2 to 9 atoms): 14 to 109 s each on 4 vCPUs (AMD EPYC).", "ωB97X-D3(BJ) relaxations of a neutral species, with its vibrations, and its single points in four functionals and with spin–orbit coupling, and its ions at that structure, its Hartree–Fock orbitals and its dipole in small fields, in PySCF (11 atoms): 2,296 s on 8 vCPUs (Intel Xeon).", "ωB97X-D3(BJ) relaxations of a cation, with its vibrations, and its single points in four functionals and with spin–orbit coupling, in PySCF (11 atoms): 4,639 s on 8 vCPUs (AMD EPYC)."]}